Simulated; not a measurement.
{"formula": "Y2Be2SiO7", "space_group": "P-42_1m", "property": "phonon spectrum", "method": {"name": "harmonic phonons by finite displacements in r²SCAN", "program": "The DFT code for the forces and phonopy 4.13 for the interpolation, with our own scripts for the force constants and sums", "known_error": "In our tests of r²SCAN on insulators without moments, the highest optical frequency at Γ, without any longitudinal shift, was typically 1.3% from the measured one (91 crystals) and the entropy at 298 K 1.2% (62), with nine in ten within about 6 and 4%, but one soft polar mode was 30% too low."}, "notes": ["The force constants are from frozen waves at 6 distinct wavevectors, on a superlattice that is at least 9 Å across.", "The LO–TO splitting is from Born charges and ε∞ found by perturbation theory with r²SCAN.", "The optical frequencies at Γ are without the shift of the longitudinal modes.", "On a superlattice under 10 Å across the displacements may be off by 5% or more, since it has few of the long waves on which they rest.", "The sums over the modes are given whether or not the crystal survives to each temperature, and leave out anharmonicity and thermal expansion.", "An instability between the calculated wavevectors could be missed, as could a weak one to a uniform strain.", "The Debye temperature is that of a Debye spectrum with the same mean frequency, and can lie far from the usual one, which rests on the sound waves.", "The dispersion's lines are in the reciprocal axes of the conventional cell, and run from Γ up to the wave that doubles the primitive cell. A point with * is interpolated, which is least sure for the lowest branches, and can make a real mode imaginary. At ζ = 0 the longitudinal modes have their shift for that direction. On a superlattice under 10 Å across, a low mode with * can be off by half or more, as one was in our test of HfVGe.", "The remaining notes are on the crystal's structure and ground state.", "The gap in r²SCAN is typically 20 to 30% too narrow, by our tests."], "structure": {"cell": {"a": 7.285, "c": 4.754}, "sites": [["Y", "4e", 0.1591, 0.6591, 0.4932], ["Be", "4e", 0.3631, 0.8631, 0.0407], ["Si", "2a", 0, 0, 0], ["O", "2c", 0, 0.5, 0.8186], ["O", "4e", 0.3584, 0.8584, 0.7087], ["O", "8f", 0.0814, 0.1626, 0.8007]], "relaxed_in": "r²SCAN", "starting_structure": "a measured one from the Crystallography Open Database"}, "values": {"has_imaginary_modes": false, "highest_frequency_cm-1": 1104, "optical_frequencies_at_gamma_cm-1": [115, 115, 116, 152, 153, 187, 187, 198, 198, 203, 243, 247, 257, 257, 272, 280, 280, 284, 296, 296, 297, 299, 319, 340, 340, 344, 372, 382, 382, 383, 399, 408, 408, 427, 463, 463, 465, 483, 490, 490, 499, 527, 559, 571, 571, 580, 580, 638, 641, 643, 645, 685, 685, 759, 779, 779, 796, 880, 901, 906, 919, 921, 921, 922, 925, 925, 975, 1023, 1023], "highest_longitudinal_frequency_at_gamma_cm-1": 1101, "frequencies_at_zone_boundary_cm-1": {"X": [85, 85, 103, 103, 135, 135, 146, 146, 167, 167, 215, 215, 228, 228, 240, 240, 246, 246, 266, 266, 305, 305, 310, 310, 332, 332, 343, 343, 356, 356, 371, 371, 400, 400, 413, 413, 443, 443, 463, 463, 482, 482, 508, 508, 528, 528, 578, 578, 605, 605, 631, 631, 664, 664, 695, 695, 779, 779, 787, 787, 891, 891, 908, 908, 926, 926, 928, 928, 987, 987, 1026, 1026], "Z": [111, 111, 129, 131, 148, 151, 151, 158, 158, 187, 187, 207, 219, 226, 227, 227, 228, 233, 257, 257, 266, 296, 296, 302, 316, 333, 337, 337, 346, 379, 399, 399, 400, 400, 405, 407, 407, 431, 470, 470, 472, 486, 486, 536, 543, 561, 561, 569, 583, 583, 623, 632, 650, 666, 675, 675, 769, 798, 798, 803, 890, 897, 905, 923, 923, 924, 938, 938, 945, 1004, 1004, 1104], "M": [119, 119, 124, 124, 127, 127, 129, 129, 187, 187, 198, 198, 216, 216, 236, 236, 237, 237, 271, 271, 304, 304, 309, 309, 344, 344, 352, 352, 354, 354, 382, 382, 398, 398, 400, 400, 442, 442, 458, 458, 481, 481, 517, 517, 530, 530, 538, 538, 628, 628, 646, 646, 655, 655, 689, 689, 777, 777, 791, 791, 900, 900, 904, 904, 923, 923, 932, 932, 994, 994, 1015, 1015], "R": [126, 126, 139, 139, 140, 140, 155, 155, 174, 174, 201, 201, 212, 212, 221, 221, 250, 250, 257, 257, 284, 284, 294, 294, 332, 332, 344, 344, 359, 359, 374, 374, 380, 380, 418, 418, 444, 444, 463, 463, 477, 477, 507, 507, 543, 543, 562, 562, 596, 596, 628, 628, 654, 654, 679, 679, 775, 775, 812, 812, 893, 893, 915, 915, 924, 924, 941, 941, 982, 982, 1039, 1039], "A": [127, 127, 127, 127, 130, 130, 162, 162, 165, 165, 195, 195, 225, 225, 234, 234, 240, 240, 285, 285, 293, 293, 297, 297, 314, 314, 338, 338, 346, 346, 378, 378, 391, 391, 407, 407, 451, 451, 454, 454, 488, 488, 506, 506, 537, 537, 542, 542, 610, 610, 631, 631, 653, 653, 682, 682, 767, 767, 819, 819, 897, 897, 921, 921, 922, 922, 952, 952, 987, 987, 1016, 1016]}, "dispersion_cm-1": {"(ζ, 0, 0)": {"ζ = 0": [0, 0, 0, 115, 116, 116, 152, 153, 187, 188, 198, 203, 226, 243, 247, 257, 260, 272, 280, 284, 285, 296, 297, 299, 316, 319, 340, 343, 347, 372, 382, 383, 399, 403, 408, 411, 427, 463, 465, 471, 483, 490, 499, 506, 527, 559, 571, 571, 580, 634, 638, 641, 643, 645, 685, 716, 759, 779, 789, 796, 880, 901, 906, 919, 921, 922, 923, 925, 975, 997, 1023, 1035], "ζ = 1/4*": [48, 57, 91, 111, 120, 120, 149, 149, 166, 188, 205, 216, 228, 234, 238, 245, 258, 260, 270, 275, 297, 300, 304, 315, 320, 321, 335, 343, 359, 367, 370, 383, 387, 399, 418, 422, 445, 448, 463, 465, 471, 490, 498, 505, 540, 543, 565, 580, 587, 623, 636, 637, 652, 657, 685, 710, 766, 781, 789, 792, 883, 898, 905, 914, 921, 924, 927, 927, 977, 995, 1023, 1031], "ζ = 1/2": [85, 85, 103, 103, 135, 135, 146, 146, 167, 167, 215, 215, 228, 228, 240, 240, 246, 246, 266, 266, 305, 305, 310, 310, 332, 332, 343, 343, 356, 356, 371, 371, 400, 400, 413, 413, 443, 443, 463, 463, 482, 482, 508, 508, 528, 528, 578, 578, 605, 605, 631, 631, 664, 664, 695, 695, 779, 779, 787, 787, 891, 891, 908, 908, 926, 926, 928, 928, 987, 987, 1026, 1026]}, "(ζ, ζ, 0)": {"ζ = 0": [0, 0, 0, 115, 116, 116, 152, 153, 187, 188, 198, 203, 226, 243, 247, 257, 260, 272, 280, 284, 285, 296, 297, 299, 316, 319, 340, 343, 347, 372, 382, 383, 399, 403, 408, 411, 427, 463, 465, 471, 483, 490, 499, 506, 527, 559, 571, 571, 580, 634, 638, 641, 643, 645, 685, 716, 759, 779, 789, 796, 880, 901, 906, 919, 921, 922, 923, 925, 975, 997, 1023, 1035], "ζ = 1/4*": [70, 70, 112, 121, 123, 131, 140, 145, 160, 189, 196, 217, 219, 232, 237, 251, 254, 254, 264, 275, 292, 305, 307, 313, 322, 325, 334, 339, 363, 365, 372, 389, 392, 409, 418, 419, 422, 449, 455, 469, 471, 497, 499, 521, 524, 533, 548, 575, 606, 619, 644, 648, 649, 657, 683, 705, 770, 784, 787, 790, 887, 899, 904, 914, 920, 924, 928, 932, 978, 1007, 1010, 1029], "ζ = 1/2": [119, 119, 124, 124, 127, 127, 129, 129, 187, 187, 198, 198, 216, 216, 236, 236, 237, 237, 271, 271, 304, 304, 309, 309, 344, 344, 352, 352, 354, 354, 382, 382, 398, 398, 400, 400, 442, 442, 458, 458, 481, 481, 517, 517, 530, 530, 538, 538, 628, 628, 646, 646, 655, 655, 689, 689, 777, 777, 791, 791, 900, 900, 904, 904, 923, 923, 932, 932, 994, 994, 1015, 1015]}, "(0, 0, ζ)": {"ζ = 0": [0, 0, 0, 115, 115, 116, 152, 153, 187, 187, 198, 198, 203, 243, 257, 257, 272, 279, 280, 280, 296, 296, 297, 299, 304, 319, 340, 340, 343, 372, 382, 382, 399, 408, 408, 420, 449, 463, 463, 466, 483, 490, 490, 499, 527, 560, 571, 571, 580, 580, 638, 641, 645, 645, 685, 685, 759, 779, 779, 823, 880, 906, 915, 919, 921, 921, 922, 925, 925, 1023, 1023, 1101], "ζ = 1/4*": [71, 71, 119, 133, 133, 135, 149, 151, 174, 174, 195, 195, 212, 229, 242, 242, 253, 256, 269, 269, 279, 294, 294, 296, 308, 331, 338, 338, 349, 380, 392, 392, 402, 409, 409, 412, 423, 444, 466, 466, 476, 488, 488, 522, 532, 564, 564, 568, 583, 583, 628, 638, 646, 658, 680, 680, 764, 789, 789, 811, 888, 900, 909, 923, 923, 923, 929, 929, 933, 1013, 1013, 1103], "ζ = 1/2": [111, 111, 129, 131, 148, 151, 151, 158, 158, 187, 187, 207, 219, 226, 227, 227, 228, 233, 257, 257, 266, 296, 296, 302, 316, 333, 337, 337, 346, 379, 399, 399, 400, 400, 405, 407, 407, 431, 470, 470, 472, 486, 486, 536, 543, 561, 561, 569, 583, 583, 623, 632, 650, 666, 675, 675, 769, 798, 798, 803, 890, 897, 905, 923, 923, 924, 938, 938, 945, 1004, 1004, 1104]}}, "density_of_states": {"bin_width_cm-1": 100, "percent_of_modes": [1, 14, 16, 16, 12, 9, 10, 4, 4, 11, 3, 0]}, "mean_frequency_cm-1": 486, "mean_frequency_by_element_cm-1": {"Y": 187, "Be": 692, "Si": 598, "O": 496}, "debye_temperature_of_the_mean_frequency_K": 932, "widest_gap_cm-1": 57, "branch_groups": [{"branches": 54, "range_cm-1": [0, 667], "kinetic_energy_percent": {"O": 62, "Y": 22}}, {"branches": 2, "range_cm-1": [673, 716], "kinetic_energy_percent": {"Be": 55, "O": 40}}, {"branches": 4, "range_cm-1": [759, 823], "kinetic_energy_percent": {"Be": 66, "O": 31}}, {"branches": 12, "range_cm-1": [880, 1104], "kinetic_energy_percent": {"O": 55, "Be": 26, "Si": 19}}], "zero_point_energy_meV_per_atom": 90.3, "vibrational_free_energy_meV_per_atom": {"50 K": 90, "100 K": 90, "200 K": 84, "298 K": 73, "600 K": 6, "1000 K": -133}, "vibrational_entropy_J_per_K_mol_atoms": {"50 K": 0.5, "100 K": 2.6, "200 K": 8.3, "298 K": 13.9, "600 K": 27.4, "1000 K": 39.1}, "isochoric_heat_capacity_J_per_K_mol_atoms": {"50 K": 1.4, "100 K": 5.2, "200 K": 11.8, "298 K": 16.2, "600 K": 21.8, "1000 K": 23.7}, "isochoric_specific_heat_at_298_K_J_per_g_K": 0.577, "mean_on_site_force_constant_N_per_m": {"Y": 229, "Be": 279, "Si": 752, "O": 287}, "rms_displacement_along_one_axis_at_298_K_Å": {"Y": 0.062, "Be": 0.069, "Si": 0.056, "O": 0.071}, "rms_displacement_along_one_axis_at_0_K_Å": {"Y": 0.035, "Be": 0.057, "Si": 0.039, "O": 0.053}, "rms_displacement_by_axis_at_298_K_Å": {"Y": {"c": 0.065, "perpendicular to c": 0.061}, "Be": {"c": 0.066, "perpendicular to c": 0.071}, "Si": {"c": 0.057, "perpendicular to c": 0.055}, "O": {"c": 0.068, "perpendicular to c": 0.073}}}, "ground_state": {"method": "r²SCAN", "program": "dft", "energy_above_hull_meV_per_atom": 0, "magnetic_order": "none"}, "notes_on_the_results": {"notes": ["The zone's boundary is listed only where a wave doubles the cell. The softest mode there has 61% of its kinetic energy on Y and 29% on O, and moves the atoms mostly along c."]}, "run_times": {"this_property": ["r²SCAN single point (24 atoms, 64 k-points): 25 s on 4 vCPUs (AMD EPYC).", "r²SCAN single point, 91 runs: from 9 s (24 atoms, 64 k-points) to 29 s (48 atoms, 32 k-points) on 16 vCPUs, summing to 30 min.", "r²SCAN DFPT permittivity and Born charges with their ground state (24 atoms, 48 k-points, further k-points of its own for the field's response): 13 s on 16 vCPUs (AMD EPYC).", "phonopy, phonon spectrum and thermal properties from given force constants (24 atoms): 5 s on 4 vCPUs (AMD EPYC).", "phonopy, phonon density of states from given force constants (24 atoms): 3 s on 4 vCPUs (AMD EPYC).", "phonopy, phonon dispersion from given force constants (24 atoms): 2 s on 4 vCPUs (AMD EPYC).", "Together these used 8.0 vCPU-hours."]}}